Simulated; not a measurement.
{"formula": "SrCd2Sb2", "space_group": "P-3m1", "property": "Seebeck coefficient against doping and temperature", "of": {"carriers": "holes"}, "method": {"name": "Boltzmann equation at a constant relaxation time, on HSE06's bands with spin–orbit coupling, as our own script fitted them to its levels and r²SCAN's", "program": "The DFT code and BoltzTraP2 26.3.1", "known_error": "In our tests on 16 doped crystals with gaps under 1 eV in r²SCAN, it missed 66 measured coefficients by 20 μV/K in the median, and nine in ten by under 70."}, "notes": ["BoltzTraP2 interpolated the bands from 251 k-points that symmetry leaves distinct, and misses further points near the edges by about 1 meV.", "Each mass is that of one parabolic band with as many holes and the same conductivity or Seebeck coefficient. Those are of the holes alone, and count the undoped crystal's own among them.", "The values without an axis are for grains of all orientations side by side.", "While one sign of carrier conducts, the coefficient depends on how the relaxation time changes with energy, and not on its length. The second set of values has scattering in proportion to the density of states, which in doped crystals missed measurements by more, nearly always falling short, and sometimes had the wrong sign.", "Doping only moves the Fermi level in the static crystal's bands, which is crude at 10²¹ per cm³. Phonon drag and polarons are left out, and whether the crystal can be so doped or so heated isn't calculated.", "The remaining notes are on the crystal's structure and ground state.", "The ground state's two gaps alone don't show whether spin–orbit coupling has inverted the bands.", "With spin–orbit coupling a gap in r²SCAN+rVV10 is usually too narrow, unless the bands are inverted, so it needn't be nearer the real one than the gap without."], "caution": "Some of these results are doubtful; see the notes after them.", "structure": {"cell": {"a": 4.723, "c": 7.816}, "sites": [["Sr", "1a", 0, 0, 0], ["Cd", "2d", "1/3", "2/3", 0.3691], ["Sb", "2d", "1/3", "2/3", 0.7496]], "relaxed_in": "r²SCAN+rVV10", "starting_structure": "a measured one from the Crystallography Open Database"}, "values": {"net_doping_per_cm3": [1e+18, 1e+19, 1e+20, 1e+21], "seebeck_coefficient_microvolt_per_K": {"300 K": [310, 169, 72, null], "600 K": [315, 282, 127, null], "900 K": [-52, 268, 168, null]}, "seebeck_coefficient_with_scattering_by_density_of_states_microvolt_per_K": {"300 K": [201, 54, 46, null], "600 K": [236, 163, 76, null], "900 K": [-87, 164, 103, null]}, "seebeck_coefficient_by_axis_microvolt_per_K": {"a": {"300 K": [293, 151, 72, null], "600 K": [255, 269, 126, null], "900 K": [-137, 232, 168, null]}, "c": {"300 K": [380, 219, 72, null], "600 K": [486, 308, 127, null], "900 K": [408, 349, 169, null]}}, "conductivity_over_relaxation_time_1e18_per_ohm_m_s": {"300 K": [0.11, 0.89, 8.0, null], "600 K": [0.11, 0.83, 7.7, null], "900 K": [0.5, 0.89, 7.4, null]}, "conductivity_over_relaxation_time_by_axis_1e18_per_ohm_m_s": {"a": {"300 K": [0.14, 0.98, 7.6, null], "600 K": [0.12, 0.85, 7.5, null], "900 K": [0.64, 0.92, 7.2, null]}, "c": {"300 K": [0.066, 0.7, 8.7, null], "600 K": [0.084, 0.78, 8.3, null], "900 K": [0.24, 0.83, 7.8, null]}}, "undoped_seebeck_coefficient_microvolt_per_K": {"300 K": -235, "600 K": -173, "900 K": -126}, "undoped_seebeck_coefficient_with_scattering_by_density_of_states_microvolt_per_K": {"300 K": 109, "600 K": -117, "900 K": -142}, "undoped_seebeck_coefficient_by_axis_microvolt_per_K": {"a": {"300 K": -314, "600 K": -256, "900 K": -200}, "c": {"300 K": 584, "600 K": 493, "900 K": 399}}, "undoped_conductivity_over_relaxation_time_1e18_per_ohm_m_s": {"300 K": 0.00053, "600 K": 0.076, "900 K": 0.53}, "undoped_conductivity_over_relaxation_time_by_axis_1e18_per_ohm_m_s": {"a": {"300 K": 0.00072, "600 K": 0.1, "900 K": 0.7}, "c": {"300 K": 0.00014, "600 K": 0.025, "900 K": 0.2}}, "undoped_carriers_of_each_sign_per_cm3": {"300 K": 1700000000000000.0, "600 K": 3e+17, "900 K": 2.3e+18}, "fermi_level_below_the_valence_band_top_eV": {"300 K": [-0.02, 0.05, 0.19, null], "600 K": [-0.12, 0.0, 0.18, null], "900 K": [-0.18, -0.07, 0.15, null]}, "conductivity_mass_in_electron_masses": {"300 K": [0.25, 0.32, 0.35, null], "600 K": [0.33, 0.34, 0.36, null], "900 K": [0.36, 0.36, 0.38, null]}, "seebeck_mass_in_electron_masses": {"300 K": [0.24, 0.34, 0.54, null], "600 K": [0.41, 0.45, 0.52, null], "900 K": [0.48, 0.49, 0.52, null]}, "highest_power_factor_over_relaxation_time_1e10_W_per_m_K2_s": {"300 K": 4.6, "600 K": 12, "900 K": 22}, "doping_at_that_power_factor_per_cm3": {"300 K": 6e+19, "600 K": 9e+19, "900 K": 2e+20}, "seebeck_coefficient_at_that_power_factor_microvolt_per_K": {"300 K": 98, "600 K": 132, "900 K": 138}, "with_a_coefficient_of_at_least_100_microvolt_per_K": {"highest_power_factor_over_relaxation_time_1e10_W_per_m_K2_s": {"300 K": 4.6}, "doping_at_that_power_factor_per_cm3": {"300 K": 6e+19}, "seebeck_coefficient_at_that_power_factor_microvolt_per_K": {"300 K": 102}}, "gap_of_these_bands_eV": 0.4}, "ground_state": {"method": "r²SCAN+rVV10", "program": "dft", "energy_above_hull_meV_per_atom": 0, "magnetic_order": "none"}, "notes_on_the_results": {"notes": ["The bands are r²SCAN's, corrected by a fit to HSE06's own levels at 45 k-points. Near the edges the fit misses a point that is left out of it by about 2 meV, on average.", "The bands have a gap of 0.40 eV, against a gap of 0.17 eV in r²SCAN with spin–orbit coupling.", "Within 0.3 eV of their top, the valence bands have maxima at Γ (one valley) and at Γ (one valley, 0.12 eV lower).", "The undoped crystal's own electrons and holes change the coefficient by 10 μV/K or more up to 10¹⁸ per cm³ at 600 K and up to 10¹⁹ at 900 K, and the second set's often at heavier doping and lower temperature too. Those values, of which some even have their sign reversed, hang on the gap, and on giving electrons and holes the same relaxation time.", "The undoped values hang on the gap, and the coefficient above all on the assumption that electrons and holes have the same relaxation time. At 300 K the two sets disagree even in its sign, so the bands alone don't settle it. At 300 K they hold only for a perfect crystal, since a real one's defects can outnumber so few carriers.", "A null Seebeck coefficient at one doping is where the Fermi level would lie over 0.5 eV beyond the gap, which wasn't calculated.", "The highest power factor is sought among the dopings of 10¹⁷ to 10²¹ per cm³ that give the coefficient the carriers' own sign, and leave the Fermi level within 0.5 eV of the gap. At 300 K its coefficient is under 100 μV/K in size, so the carriers' own conduction of heat would leave a poor thermoelectric.", "The remaining notes are on the crystal's structure and ground state.", "In r²SCAN+rVV10, a gap as narrow as this crystal's is often half the real one, or less."]}, "run_times": {"this_property": ["r²SCAN single point, 2 runs (5 atoms): 5 s (75 k-points) and 6 s (288 k-points) on 4 vCPUs (AMD EPYC).", "r²SCAN single point with band energies, 5 runs (5 atoms, 196 k-points): from 6 s (bands at 18 k-points) to 13 s (bands at 117 k-points) on 4 vCPUs (AMD EPYC), summing to 39 s.", "r²SCAN+SOC single point with band energies, 4 runs (5 atoms, 144 k-points): from 9 s (bands at 38 k-points) to 16 s (bands at 80 k-points) on 16 vCPUs (AMD EPYC), summing to 51 s.", "r²SCAN+SOC single point with band energies, 3 runs (5 atoms, 144 k-points): from 14 s (bands at 4 k-points) to 16 s (bands at 6 k-points) on 4 vCPUs (AMD EPYC), summing to 46 s.", "Gaussian-process model of a hybrid's correction to the bands, 3 runs: 1 s each on 4 vCPUs (Intel Xeon), summing to 3 s.", "HSE06+SOC single point with band energies, 2 runs (5 atoms, 36 k-points, light settings): 81 s (bands at 17 k-points) and 1.9 min (bands at 21 k-points) on 16 vCPUs (AMD EPYC).", "BoltzTraP2, band interpolation and Boltzmann transport (5 atoms, 5 bands, 251 irreducible k-points): 10 s on 4 vCPUs (Intel Xeon).", "BoltzTraP2, band interpolation and search for valleys (5 atoms, 5 bands, 251 irreducible k-points): 9 s on 4 vCPUs (Intel Xeon).", "Together these used 73 vCPU-minutes."]}}